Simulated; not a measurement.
{"stack_from_the_bottom_up": "Cu(111) | Mo-terminated Mo3Si(001)", "subject": "The electrical resistance and the adhesion of a clean, sharp join of two conductors, as at the floor of a via in a chip's wiring.", "series": ["Sharp joins with Cu(111) (what changes is the other conductor, and with it the match of the lattices)", "Sharp joins with Mo-terminated Mo3Si(001) (what changes is the other conductor, and with it the match of the lattices)"], "method": {"structure": "Plane-wave PAW r²SCAN in our DFT code, at 0 K, with a smooth cutoff centred on 450 eV and no spin–orbit coupling. The slab has 148 atoms and 95 Å², with vacuum beyond it and a dipole correction. Its crystals share one plane lattice, at which each bulk was relaxed along the normal. Each lead's outer planes keep that bulk's spacing, and the upper ones move as one block. The rest was relaxed with 10 k-points in the plane and 0.2 eV of Gaussian smearing, without spin.", "search": "The learned potentials PET-MAD-XS and PET-MAD proposed forms, in 1,080 relaxations and short anneals. Those varied each crystal's translation and twin, and the number of each lead's atoms at its face (by whole formula units), which come from or go to its bulk. The first, independent searches ended 0.00 and 0.10 J/m² over PET-MAD's lowest, and others went on from their forms, so a lower one may well exist. r²SCAN relaxed 8 forms, and the lowest that kept both leads' crystals whole is given. The faces, their terminations and orientation, and the repeat were chosen, and not searched. The interfaces were kept sharp, so mixing and reaction weren't tried.", "resistance": "Landauer transmission at zero bias between two semi-infinite perfect crystals, from plane-wave PAW DFT in our DFT code, in r²SCAN, PBEsol and LAK (the meta-GGA of Lebeda, Aschebrock and Kümmel), all on one structure. The junction's potential comes from a slab of 325 atoms, with about 15 Å or more of each crystal, k-points that span 38 Å or more, a Gaussian smearing of 0.1 eV and no search for lower electronic states. Each crystal's potential comes from a bulk run of its own. The plane waves fade out smoothly around 450 eV in r²SCAN, 360 eV in PBEsol and 570 eV in LAK. The conductance per area, G, is averaged over the electrons' energies at 300 K, with the atoms at rest, and is summed over 58 inequivalent k-points in r²SCAN, on a fixed mesh of 14×8. With G₁ and G₂ the perfect crystals' ballistic conductances, the specific resistance is 1/G − (1/G₁ + 1/G₂)/2, a formula that takes the arriving electrons' directions to be randomised. 1 fΩ m² is 10⁻¹⁵ Ω m².", "adhesion": "The work of adhesion parts two materials. A bare lead is left with a perfect, pure face, for which any atoms come from or go to its bulk. Each half keeps the stack's plane lattice, and was shaken and relaxed by r²SCAN, with no search for reconstructions. The energies are single points with 20 k-points and 0.15 eV of smearing, extrapolated to none, each with a search for lower electronic states, which tries other magnetic orders in r²SCAN only. PBEsol and RPBE use r²SCAN's structures, scaled evenly to their own mean volume of the two leads."}, "checks_and_errors": {"resistance": "This method missed its lab check. On sharp joins of 27 pairs of elemental metals, the main method differed from the resistances measured in cold, mostly sputtered multilayers by a factor of 1.8 on average, with 16 too high, and several off by over threefold. A magnet counted by a quarter of the sum of its two spins' resistances. Without the 4 pairs that mix most in those samples the mean factor was 1.6. Where two pairs' measurements differ by over 75%, it ordered them rightly 83% of the time. Through a layer of h-BN it was many orders of magnitude under the one measurement, whose transferred sheet may not have been in clean contact. We found no usable measurement for a conducting liner, a residue or a compound's join. As a second code, SIESTA with TBtrans repeated 88 of our smaller junctions in PBEsol, on the same structures and by the same formula. Of those, 53 had a liner or residue, and 81 were drawn at random. It gave no result on 2 more. It hadn't finished 2 more. Our DFT code's whole resistance differed from SIESTA's by a median 1.9%, and by at most 17%.", "adhesion": "Works of adhesion missed our lab check, on 12 similar pairs, nearly all with Cu. Clean cells at 0 K differed from the measurements, most of which were made hot, by 99% of their size on average (10 too high).", "our_tests_of_these_stacks": "In 12 stacks, longer leads with refined k-points moved the resistance by under 4%, but by 9% through graphene. In eight, denser k-points moved the work by under 1%. Relaxing 4 Å more of each lead moved the work by up to 3%, and the resistance by up to 4% in six joins and by 5, 9 and 21% through three crystalline films. In 12 joins drawn at random, a search of twice the effort from another seed found a form over 0.01 J/m² lower once, by 0.02 J/m². Another orientation can change both values far more. ", "limits": "A real join is often rough, mixed or contaminated. A small repeat has no widely spaced misfit dislocations, and fixes the crystals' orientation and strain."}, "layers_in_r²SCAN": {"lower Cu": {"crystal": "fcc", "surface_cells": 17, "principal_strains_in_the_plane_percent": [1.9, -1.2], "strain_along_the_normal_percent": -0.3}, "upper Mo3Si": {"crystal": "A15", "surface_cells": 4, "principal_strains_in_the_plane_percent": [1.2, -1.8], "strain_along_the_normal_percent": 0.2, "least_angle_between_its_closest_rows_and_those_of_the_crystal_below_deg": 7}, "atoms_added_to_the_lower_and_the_upper_lead's_perfect_face": [-5, 0]}, "resistance": {"by_method": {"r²SCAN": {"specific_resistance_fOhm_m2": 1.91, "conductance_per_fOhm_m2": 0.3356, "perfect_crystal's_ballistic_conductance_per_fOhm_m2": {"lower Cu": 1.12, "upper Mo3Si": 0.799}, "percent_of_channels_reflected": {"lower Cu": 69.9, "upper Mo3Si": 58.0}, "percent_that_must_reflect_for_want_of_a_channel_at_the_same_wavevector_of_this_cell": {"lower Cu": 30.0, "upper Mo3Si": 2.0}, "change_in_the_resistance_on_every_other_k_point_percent": -0.9}, "PBEsol": {"specific_resistance_fOhm_m2": 1.9, "conductance_per_fOhm_m2": 0.3352, "perfect_crystal's_ballistic_conductance_per_fOhm_m2": {"lower Cu": 1.11, "upper Mo3Si": 0.791}, "percent_of_channels_reflected": {"lower Cu": 69.9, "upper Mo3Si": 57.6}, "percent_that_must_reflect_for_want_of_a_channel_at_the_same_wavevector_of_this_cell": {"lower Cu": 30.0, "upper Mo3Si": 1.0}, "change_in_the_resistance_on_every_other_k_point_percent": -0.5}, "LAK": {"specific_resistance_fOhm_m2": 1.9, "conductance_per_fOhm_m2": 0.337, "perfect_crystal's_ballistic_conductance_per_fOhm_m2": {"lower Cu": 1.11, "upper Mo3Si": 0.81}, "percent_of_channels_reflected": {"lower Cu": 69.8, "upper Mo3Si": 58.4}, "percent_that_must_reflect_for_want_of_a_channel_at_the_same_wavevector_of_this_cell": {"lower Cu": 29.0, "upper Mo3Si": 2.0}, "change_in_the_resistance_on_every_other_k_point_percent": -0.6}}, "range_across_methods_as_percent_of_their_mean": 0.2, "what_it_adds_to_a_via_of_10_by_10_nm_in_r²SCAN_ohm": 19.1, "specific_resistance_if_the_join_scattered_every_electron_at_random_from_r²SCAN's_leads_fOhm_m2": 1.07}, "adhesion": {"lower Cu | upper Mo3Si": {"work_of_adhesion_J_m2": {"r²SCAN": 3.56, "PBEsol": 3.83, "RPBE": 2.85}, "work_functions_of_the_parted_faces_in_r²SCAN_eV": {"lower half": 4.82, "upper half": 4.03}}}, "bonds_and_charges_in_r²SCAN": {"lower Cu | upper Mo3Si": {"spacing_of_the_two_first_layers_A": 0.86, "their_ranges_of_heights_A": [0.22, 0.05], "pairs_of_the_two_materials": {"Cu-Si": {"shortest_A": 2.38, "within_2.92_A": {"per_nm2": 8.4, "mean_A": 2.41}}, "Cu-Mo": {"shortest_A": 2.57, "within_3.32_A": {"per_nm2": 59.1, "mean_A": 2.79}}}, "atoms_at_the_interface": {"lower Cu": {"Cu": {"atoms": 12, "mean_bader_charge_e": -0.2}}, "upper Mo3Si": {"Mo": {"atoms": 4, "mean_bader_charge_e": 0.45}}}}, "the leads' deeper relaxed planes": {"lower Cu": {"Cu": {"atoms": 34, "mean_bader_charge_e": -0.01}}, "upper Mo3Si": {"Si": {"atoms": 8, "mean_bader_charge_e": -0.52}, "Mo": {"atoms": 24, "mean_bader_charge_e": 0.22}}}, "net_bader_charge_e_per_nm2": {"lower Cu": -2.9, "upper Mo3Si": 2.9}}, "structure": {"about": "The relaxed slab. Its first 34 atoms and its next 32 are perfect crystal, which the lower and the upper lead continue.", "cell_A": [[6.7982, 0.0, 0.0], [-0.2389, 13.9415, 0.0], [0.0, 0.0, 33.0]], "atoms_A": [["Cu", 2.842, 4.386, 8.559], ["Cu", 2.4, 6.846, 8.559], ["Cu", 1.958, 9.306, 8.559], ["Cu", 1.516, 11.766, 8.559], ["Cu", 1.313, 0.285, 8.559], ["Cu", 0.871, 2.745, 8.559], ["Cu", 0.429, 5.206, 8.559], ["Cu", -0.013, 7.666, 8.559], ["Cu", 6.343, 10.126, 8.559], ["Cu", 5.901, 12.586, 8.559], ["Cu", 5.697, 1.105, 8.559], ["Cu", 5.255, 3.565, 8.559], ["Cu", 4.813, 6.026, 8.559], ["Cu", 4.371, 8.486, 8.559], ["Cu", 3.929, 10.946, 8.559], ["Cu", 3.487, 13.407, 8.559], ["Cu", 3.284, 1.925, 8.559], ["Cu", 1.853, 5.482, 6.5], ["Cu", 1.411, 7.942, 6.5], ["Cu", 0.969, 10.402, 6.5], ["Cu", 0.527, 12.863, 6.5], ["Cu", 0.324, 1.381, 6.5], ["Cu", 6.68, 3.842, 6.5], ["Cu", 6.238, 6.302, 6.5], ["Cu", 5.796, 8.762, 6.5], ["Cu", 5.354, 11.223, 6.5], ["Cu", 4.912, 13.683, 6.5], ["Cu", 4.708, 2.202, 6.5], ["Cu", 4.266, 4.662, 6.5], ["Cu", 3.824, 7.122, 6.5], ["Cu", 3.382, 9.582, 6.5], ["Cu", 2.94, 12.043, 6.5], ["Cu", 2.737, 0.561, 6.5], ["Cu", 2.295, 3.022, 6.5], ["Si", 5.776, 11.129, 21.726], ["Si", 2.437, 7.644, 21.726], ["Si", 5.895, 4.159, 21.726], ["Si", 2.556, 0.673, 21.726], ["Mo", -0.215, 13.744, 21.726], ["Mo", 3.243, 10.259, 21.726], ["Mo", -0.096, 6.774, 21.726], ["Mo", 3.363, 3.288, 21.726], ["Mo", 1.51, 12.0, 21.726], ["Mo", 4.969, 8.514, 21.726], ["Mo", 1.63, 5.029, 21.726], ["Mo", 5.089, 1.544, 21.726], ["Mo", 0.707, 9.387, 22.95], ["Mo", 4.166, 5.901, 22.95], ["Mo", 0.827, 2.416, 22.95], ["Mo", 4.047, 12.872, 22.95], ["Si", 2.377, 11.129, 24.173], ["Si", 5.836, 7.644, 24.173], ["Si", 2.496, 4.159, 24.173], ["Si", 5.955, 0.673, 24.173], ["Mo", 4.939, 10.26, 24.173], ["Mo", 1.6, 6.775, 24.173], ["Mo", 5.059, 3.289, 24.173], ["Mo", 1.48, 13.745, 24.173], ["Mo", -0.185, 11.999, 24.173], ["Mo", 3.273, 8.513, 24.173], ["Mo", -0.066, 5.028, 24.173], ["Mo", 3.393, 1.543, 24.173], ["Mo", 0.707, 9.387, 25.395], ["Mo", 4.166, 5.901, 25.395], ["Mo", 0.827, 2.416, 25.395], ["Mo", 4.047, 12.872, 25.395], ["Cu", 1.457, 13.774, 14.7], ["Cu", 4.925, 10.19, 14.717], ["Cu", 3.403, 1.613, 14.714], ["Cu", 5.933, 0.764, 14.562], ["Cu", 5.085, 3.31, 14.766], ["Cu", 3.252, 8.491, 14.773], ["Cu", 5.834, 7.584, 14.557], ["Cu", 2.39, 11.05, 14.563], ["Cu", -0.061, 5.069, 14.768], ["Cu", 2.515, 4.218, 14.554], ["Cu", 1.608, 6.73, 14.773], ["Cu", -0.178, 11.976, 14.701], ["Cu", 4.901, 2.122, 12.648], ["Cu", 4.417, 4.67, 12.815], ["Cu", 3.899, 7.101, 12.835], ["Cu", 3.423, 9.65, 12.651], ["Cu", 3.072, 12.097, 12.606], ["Cu", 2.911, 0.51, 12.628], ["Cu", 2.479, 2.93, 12.617], ["Cu", 1.951, 5.498, 12.628], ["Cu", 1.466, 8.027, 12.764], ["Cu", 0.956, 10.412, 12.747], ["Cu", 0.661, 12.847, 12.582], ["Cu", 0.568, 1.346, 12.731], ["Cu", 0.054, 3.741, 12.772], ["Cu", 6.357, 6.284, 12.625], ["Cu", 5.829, 8.841, 12.607], ["Cu", 5.422, 11.255, 12.62], ["Cu", 5.033, 13.611, 12.619], ["Cu", 3.875, 3.305, 10.629], ["Cu", 3.425, 5.75, 10.647], ["Cu", 2.939, 8.2, 10.649], ["Cu", 2.461, 10.674, 10.609], ["Cu", 2.065, 13.14, 10.566], ["Cu", 1.877, 1.65, 10.586], ["Cu", 1.433, 4.11, 10.626], ["Cu", 0.986, 6.588, 10.611], ["Cu", 0.526, 9.034, 10.616], ["Cu", 0.074, 11.486, 10.587], ["Cu", 6.695, 0.026, 10.6], ["Cu", 6.288, 2.471, 10.625], ["Cu", 5.822, 4.914, 10.635], ["Cu", 5.34, 7.387, 10.625], ["Cu", 4.88, 9.859, 10.58], ["Cu", 4.467, 12.318, 10.561], ["Cu", 4.29, 0.839, 10.589], ["Mo", 0.686, 9.36, 15.544], ["Mo", 4.172, 5.903, 15.569], ["Mo", 0.852, 2.449, 15.539], ["Mo", 4.044, 12.875, 15.522], ["Si", 5.768, 11.128, 16.79], ["Si", 2.43, 7.64, 16.844], ["Si", 5.904, 4.163, 16.84], ["Si", 2.561, 0.676, 16.79], ["Mo", -0.216, 13.735, 16.869], ["Mo", 3.24, 10.245, 16.9], ["Mo", -0.099, 6.763, 16.919], ["Mo", 3.365, 3.282, 16.901], ["Mo", 1.508, 12.01, 16.869], ["Mo", 4.969, 8.52, 16.901], ["Mo", 1.637, 5.039, 16.918], ["Mo", 5.091, 1.559, 16.901], ["Mo", 0.706, 9.392, 17.982], ["Mo", 4.167, 5.901, 18.002], ["Mo", 0.829, 2.411, 17.98], ["Mo", 4.045, 12.873, 17.962], ["Si", 2.376, 11.136, 19.281], ["Si", 5.837, 7.649, 19.295], ["Si", 2.496, 4.153, 19.295], ["Si", 5.956, 0.667, 19.281], ["Mo", 4.941, 10.27, 19.274], ["Mo", 1.603, 6.781, 19.29], ["Mo", 5.063, 3.292, 19.284], ["Mo", 1.483, 13.751, 19.265], ["Mo", -0.189, 11.994, 19.265], ["Mo", 3.27, 8.51, 19.285], ["Mo", -0.068, 5.021, 19.289], ["Mo", 3.39, 1.533, 19.274], ["Mo", 0.707, 9.392, 20.469], ["Mo", 4.166, 5.901, 20.476], ["Mo", 0.827, 2.411, 20.469], ["Mo", 4.046, 12.872, 20.463]]}, "run_times": ["r²SCAN relaxation of a bulk crystal, in our DFT code (1 atoms): 5 s on 8 vCPUs (AMD EPYC).", "r²SCAN relaxation of a bulk crystal, in our DFT code (8 atoms): 6 s on 16 vCPUs (AMD EPYC).", "r²SCAN relaxation of the bulk crystals on their common plane lattice, in our DFT code (1 atoms): 45 s on 16 vCPUs (AMD EPYC).", "search for the stack's forms with the learned potentials PET-MAD-XS and PET-MAD, 4 runs (148 atoms): 948 to 2,266 s each on 16 vCPUs (AMD EPYC).", "r²SCAN relaxation of the stack, in our DFT code, 7 runs (146 to 149 atoms): 369 to 1,583 s each on 32 vCPUs (AMD EPYC, Intel Xeon).", "r²SCAN single point of a strained bulk crystal, in our DFT code (1 atoms): 52 s on 16 vCPUs (AMD EPYC).", "r²SCAN relaxation of the stack, in our DFT code (148 atoms): 36 s on one H100.", "r²SCAN single point, in our DFT code (148 atoms): 2,612 s on 32 vCPUs (AMD EPYC 9755).", "r²SCAN relaxation of one of the parted halves, in our DFT code, 2 runs (68 to 85 atoms): 99 to 152 s each on 16 vCPUs (Intel Xeon).", "r²SCAN single point, in our DFT code, 2 runs (68 to 85 atoms): 1,002 to 1,373 s each on 16 vCPUs (AMD EPYC, AMD EPYC 9755).", "PBEsol relaxation of a bulk crystal, in our DFT code (1 atoms): 5 s on 8 vCPUs (AMD EPYC).", "PBEsol relaxation of a bulk crystal, in our DFT code (8 atoms): 8 s on 16 vCPUs (AMD EPYC).", "PBEsol single point, in our DFT code, 2 runs (68 to 85 atoms): 506 to 534 s each on 16 vCPUs (Intel Xeon 6975P-C).", "RPBE relaxation of a bulk crystal, in our DFT code (1 atoms): 5 s on 8 vCPUs (AMD EPYC).", "RPBE relaxation of a bulk crystal, in our DFT code (8 atoms): 9 s on 16 vCPUs (AMD EPYC).", "RPBE single point, in our DFT code, 2 runs (68 to 85 atoms): 407 to 519 s each on 16 vCPUs (AMD EPYC, Intel Xeon 6975P-C).", "PBEsol single point, in our DFT code (148 atoms): 36 s on one H100.", "RPBE single point, in our DFT code (148 atoms): 40 s on one H100.", "PBEsol single point of a strained bulk crystal, in our DFT code (1 atoms): 35 s on 16 vCPUs (AMD EPYC).", "RPBE single point of a strained bulk crystal, in our DFT code (1 atoms): 55 s on 16 vCPUs (Intel Xeon 6975P-C).", "r²SCAN transmission in our DFT code (325 atoms): 243 s on one H100.", "PBEsol transmission in our DFT code (325 atoms): 170 s on one H100.", "LAK transmission in our DFT code (325 atoms): 325 s on one H100."]}